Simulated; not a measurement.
{"formula": "CaSO3", "space_group": "P2_1/m", "property": "electric field gradients and quadrupole couplings", "method": {"name": "r²SCAN", "program": "dft", "known_error": "In our tests on 74 crystals, 83 quadrupole couplings of various elements lay typically 10% from the measured ones, and within 25% four times in five, though small ones can be far off."}, "notes": ["The gradients are for atoms at rest. Vzz is the tensor's principal value of largest size. A coupling is the size of eQVzz/h, for the isotope's tabulated quadrupole moment Q (Stone, IAEA, INDC(NDS)-0833, 2021). A site's number counts its element's sites in the structure's order.", "The remaining notes are on the crystal's structure and ground state.", "The gap in r²SCAN is typically 20 to 30% too narrow, by our tests."], "values": {"sites": {"Ca": {"Vzz_1e21_V_per_m2": -1.58, "asymmetry": 0.57, "isotope": "43Ca", "quadrupole_coupling_size_MHz": 1.56, "highest_NQR_line_MHz": 0.324}, "S": {"Vzz_1e21_V_per_m2": -20.8, "asymmetry": 0.02, "isotope": "33S", "quadrupole_coupling_size_MHz": 34.9, "highest_NQR_line_MHz": 17.4}, "O1": {"Vzz_1e21_V_per_m2": 11.9, "asymmetry": 0.22, "Vzz_axis": "towards a neighbouring S", "isotope": "17O", "quadrupole_coupling_size_MHz": 7.38, "highest_NQR_line_MHz": 2.19}, "O2": {"Vzz_1e21_V_per_m2": 12.1, "asymmetry": 0.06, "Vzz_axis": "towards a neighbouring S", "isotope": "17O", "quadrupole_coupling_size_MHz": 7.48, "highest_NQR_line_MHz": 2.24}}}, "structure": {"cell": {"a": 4.257, "b": 5.115, "c": 5.99, "beta": 105.99}, "sites": [["Ca", "2e", 0.1559, 0.25, 0.2827], ["S", "2e", 0.4247, 0.25, 0.8324], ["O", "2e", 0.7983, 0.25, 0.8818], ["O", "4f", 0.3139, 0.015, 0.6705]], "relaxed_in": "r²SCAN", "starting_structure": "a calculated one from the Open Quantum Materials Database"}, "ground_state": {"method": "r²SCAN", "program": "dft", "energy_above_hull_meV_per_atom": 101, "magnetic_order": "none"}, "notes_on_the_results": {"notes": ["By Löwdin's projections, O1's p orbital along the axis of Vzz holds 1.44 electrons, and the two across it 1.78 each on average; O2's p orbital along the axis of Vzz holds 1.43 electrons, and the two across it 1.78 each on average. These counts move charge from anions to cations, so they compare only between sites with like neighbours, and to about 0.03 electron. In our tests such counts followed large changes of a gradient, but not always those of about 10%.", "The remaining notes are on the crystal's structure and ground state.", "Another structure of this formula, one built by analogy with a form of CaSeO₃, in space group P2_1/c, lies 17 meV per atom below the crystal."]}, "run_times": {"this_property": ["r²SCAN single point with electric field gradients (10 atoms, 324 k-points): 7 s on 4 vCPUs (AMD EPYC).", "r²SCAN single point (10 atoms, 324 k-points): 19 s on 4 vCPUs (AMD EPYC).", "Together these used 1.7 vCPU-minutes."]}}